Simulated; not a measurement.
{"formula": "Tl2SrMnCl6", "space_group": "R-3", "property": "orbital make-up of the electronic states", "method": {"name": "r²SCAN+U+rVV10 (U = 1.7 eV on Mn), with Löwdin's projections of the states", "program": "our DFT code", "known_error": "In our tests on eleven compounds of Cr to Ni, VASP's U, which acts on other orbitals than our DFT code's, gave the d states 1 to 9 points more of the valence edge, in one made the lowest empty state another band's, and moved the d states' centre up by up to 0.4 eV and the anion's p down by up to 0.6 in the five where those were compared, while another choice of orbitals often changes a share by 10 to 60% of itself."}, "notes": ["Our DFT code projects the states on free atoms' orbitals, made orthogonal by Löwdin's method, and our own script averages over energy, so counts and shares are approximate.", "A shell's centre is the mean energy of the middle 80% of its filled states, over all its element's atoms, and its marks are the means around their 10% and 90% points. Its count includes its share of the bonds, so a formally empty shell has one too.", "Energies are from the valence-band top, and states are counted down to −12 eV, or −17 for Tl 6s, Tl 6p and Cl 3p. A shell may have gaps between its marks, so its centre is a mean and needn't be a level. Weight in a distant band can pull a mark far out, and the centre too.", "The U lowers the filled states of the shell that it acts on and raises the empty ones, so these figures depend on its size.", "The shares of the highest filled and the lowest empty state are means over any states that are degenerate with them. Those within 0.3 eV can differ, since a flatter band nearby can outweigh that state.", "The rest of the states lies in shells that aren't named, such as most elements' outer s, or in no orbital, as between the atoms. Most metals' empty p shells aren't projected on, so their neighbours' counts and shares take in part of that weight.", "The empty d shell of Sr is projected on for the shares, and not for the counts.", "The d shell of Sr is wide enough to take in part of the neighbours' states, so its weight in the filled states can be too high.", "These states are calculated without spin–orbit coupling, which would split Tl 6p.", "The remaining notes are on the crystal's structure and ground state.", "In our tests on five chlorides and bromides, the gap in r²SCAN with a U was up to 1.5 eV too narrow.", "With spin–orbit coupling a gap in r²SCAN+U+rVV10 is usually too narrow, so it needn't be nearer the real one than the gap without.", "r²SCAN+U+rVV10 can choose the wrong magnetic order, or give one to a crystal that really has none."], "values": {"filled_shells": {"Tl 6s": {"electrons_per_atom": 2.0, "centre_eV": -3.04, "lower_mark_eV": -4.3, "upper_mark_eV": -0.5}, "Tl 6p": {"electrons_per_atom": 0.7, "centre_eV": null, "lower_mark_eV": null, "upper_mark_eV": -1.3}, "Mn 3d": {"electrons_per_atom": 5.2, "centre_eV": -2.42, "lower_mark_eV": -3.7, "upper_mark_eV": -0.2}, "Cl 3p": {"electrons_per_atom": 5.6, "centre_eV": -1.85, "lower_mark_eV": -3.5, "upper_mark_eV": -0.7}}, "shares_within_0.3_eV_of_the_valence_band_top_percent": {"Cl 3p": 58, "Mn 3d": 34, "Tl 6s": 3, "Sr 4d": 2, "the rest": 3}, "shares_within_0.3_eV_of_the_conduction_band_bottom_percent": {"Tl 6p": 71, "Mn 3d": 8, "Sr 4d": 6, "Cl 3p": 4, "Tl 6s": 1, "the rest": 10}, "shares_of_the_highest_filled_state_percent": {"Cl 3p": 58, "Mn 3d": 33, "Tl 6s": 5, "Sr 4d": 2, "the rest": 2}, "shares_of_the_lowest_empty_state_percent": {"Tl 6p": 78, "Mn 3d": 11, "Tl 6s": 2, "Cl 3p": 1, "the rest": 8}}, "structure": {"cell": {"a": 7.548, "c": 17.329}, "sites": [["Tl", "6c", 0, 0, 0.2658], ["Sr", "3a", 0, 0, 0], ["Mn", "3b", 0, 0, 0.5], ["Cl", "18f", 0.0299, 0.4347, 0.25]], "relaxed_in": "r²SCAN+U+rVV10 (U = 1.7 eV on Mn)", "starting_structure": "a calculated one from the Alexandria database"}, "ground_state": {"method": "r²SCAN+U+rVV10", "program": "our DFT code", "energy_above_hull_meV_per_atom": 46, "magnetic_order": "antiferromagnetic"}, "notes_on_the_results": {"notes": ["Part of Tl 6p lies far down, among the s bands, which pull its lower mark down to −14.2 eV, and can pull its centre too, which comes out at −4.35 eV, so neither is given as a value.", "The remaining notes are on the crystal's structure and ground state.", "The spins lie 7.2 Å or more apart and hardly couple, so they would be paramagnetic at all but the lowest temperatures."]}, "run_times": {"this_property": ["Our DFT code, r²SCAN+U+rVV10 single point with density of states, 2 runs (20 atoms, 4×4×4 k-mesh, 9×9×9 k-mesh for the density of states, spin-polarised): 3.7 min each on 16 vCPUs (Intel Xeon).", "Of these, the runs added for the analysis of the shells (methods run: r²SCAN+U+rVV10) used 59 vCPU-minutes.", "Of these, the runs added for the analysis of the band edges (methods run: r²SCAN+U+rVV10) used 60 vCPU-minutes.", "A calculation may also rest on runs that weren't added for it."]}}